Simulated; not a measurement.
{"formula": "Rb3K(SeO3)2", "space_group": "P-3m1", "property": "electric field gradients and quadrupole couplings", "method": {"name": "r²SCAN", "program": "dft", "known_error": "In our tests on 74 crystals, 83 quadrupole couplings of various elements lay typically 10% from the measured ones, and within 25% four times in five, though small ones can be far off."}, "notes": ["The gradients are for atoms at rest. Vzz is the tensor's principal value of largest size. A coupling is the size of eQVzz/h, for the isotope's tabulated quadrupole moment Q (Stone, IAEA, INDC(NDS)-0833, 2021). A site's number counts its element's sites in the structure's order.", "The remaining notes are on the crystal's structure and ground state.", "The gap in r²SCAN is typically 20 to 30% too narrow, by our tests."], "structure": {"cell": {"a": 6.249, "c": 7.385}, "sites": [["Rb", "1a", 0, 0, 0], ["Rb", "2d", "1/3", "2/3", 0.3508], ["K", "1b", 0, 0, 0.5], ["Se", "2d", "1/3", "2/3", 0.8201], ["O", "6i", 0.1918, 0.8082, 0.7222]], "relaxed_in": "r²SCAN", "starting_structure": "a calculated one from the Open Quantum Materials Database"}, "values": {"sites": {"Rb1": {"Vzz_1e21_V_per_m2": -5.62, "asymmetry": 0.0, "isotope": "87Rb", "quadrupole_coupling_size_MHz": 18.1, "highest_NQR_line_MHz": 9.06}, "Rb2": {"Vzz_1e21_V_per_m2": 2.03, "asymmetry": 0.0, "isotope": "87Rb", "quadrupole_coupling_size_MHz": 6.54, "highest_NQR_line_MHz": 3.27}, "K": {"Vzz_1e21_V_per_m2": -0.54, "asymmetry": 0.0, "Vzz_axis": "along c", "isotope": "39K", "quadrupole_coupling_size_MHz": 0.783, "highest_NQR_line_MHz": 0.392}, "Se": {"Vzz_1e21_V_per_m2": -32.4, "asymmetry": 0.0}, "O": {"Vzz_1e21_V_per_m2": 13.5, "asymmetry": 0.1, "isotope": "17O", "quadrupole_coupling_size_MHz": 8.33, "highest_NQR_line_MHz": 2.49}}}, "ground_state": {"method": "r²SCAN", "program": "dft", "energy_above_hull_meV_per_atom": 0, "magnetic_order": "none"}, "run_times": {"this_property": ["r²SCAN single point with electric field gradients (12 atoms, 144 k-points): 15 s on 4 vCPUs (Intel Xeon)."]}}